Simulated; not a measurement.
{"formula": "Y12Ni6Sn", "space_group": "Im-3", "property": "relaxed structure and formation energy", "method": {"name": "r²SCAN", "program": "dft", "known_error": "On alloys and other crystals with few anions or none in our tests, it missed measured formation enthalpies by 0.05 eV per atom and volumes by 1.5% on average. Its competing phases and elements may have used one too. Put on one zero, their energies agreed within 0.13 meV per atom in nine of ten, but about one magnetic run in fifty ended in another state."}, "notes": ["A learned potential took the relaxation's first steps, and DFT finished it. No distortion of lower symmetry was looked for, except any that an order of spins or orbitals brings, so the crystal may be unstable against one.", "The values with spin–orbit coupling rest on a further run, with no atom moved and the spins started along c. All the others leave it out.", "The hull is built from a list of measured and predicted phases of these elements, in the same method. Most of those were relaxed by a learned potential and then loosely by DFT, which in a few left the potential's cell as it was.", "In our tests the cohesive energies of 22 transition metals missed by 0.4 eV per atom on average, and a compound carries its elements' errors in proportion.", "The states at the Fermi level are averaged over about 0.1 eV.", "Our list of phases has no other structure of this formula, so none was compared.", "r²SCAN puts grey tin, the reference for Sn, about 0.1 eV per atom too far below white tin, the metal (against the real difference in Mehl et al., arXiv:2010.07168). So a metal's formation energy can be about 0.1 eV too high for each Sn atom, as our fit to measured intermetallics also finds, with a wide scatter. That changes its energy above the hull only where elemental Sn is a competing phase."], "caution": "Some of these results are doubtful; see the notes after them.", "structure": {"cell": {"a": 9.735}, "sites": [["Y", "24g", 0, 0.189, 0.3045], ["Ni", "12e", 0.1203, 0, 0.5], ["Sn", "2a", 0, 0, 0]], "relaxed_in": "r²SCAN", "before_relaxation": {"source": "a calculated one from the Materials Cloud three-dimensional crystals database, as copied in the data set Massive Atomic Diversity", "space_group": "Im-3", "cell": {"a": 9.592}, "sites": [["Y", "24g", 0, 0.1876, 0.3036], ["Ni", "12e", 0.1232, 0, 0.5], ["Sn", "2a", 0, 0, 0]]}}, "values": {"formation_energy_eV_per_atom": -0.38, "energy_above_hull_meV_per_atom": 0, "cohesive_energy_eV_per_atom": 4.62, "band_gap_eV": 0.0, "states_at_fermi_level_per_eV_per_atom": 0.86, "unenhanced_sommerfeld_coefficient_mJ_per_K2_per_mol_of_atoms": 2.02, "density_g_per_cm3": 5.54, "volume_Å3_per_atom": 24.28, "magnetic_order": "ferromagnetic", "kind_of_order_is_decided_in_this_method": true, "net_moment_μB_per_formula_unit": 1.74, "formation_energy_with_spin_orbit_eV_per_atom": -0.381, "band_gap_with_spin_orbit_eV": 0.0, "states_at_fermi_level_with_spin_orbit_per_eV_per_atom": 0.85, "dimensions_of_bonding": 3, "is_polar": false, "nearest_neighbours_Å": {"Ni–Ni": 2.34, "Y–Ni": 2.66, "Y–Sn": 3.49}, "neighbours": {"Y": "3 Ni (1 at 2.66 and 2 at 2.90 Å), 1 Sn at 3.49 Å and 9 Y (4 at 3.58, 4 at 3.67 and 1 at 3.68 Å) [1 more Ni at 3.52 Å]", "Ni": "1 Ni at 2.34 Å and 6 Y (2 at 2.66 and 4 at 2.90 Å)", "Sn": "12 Y at 3.49 Å [icosahedron]"}, "lowest_mixture_of_other_formulas": [{"formula": "Y12Ni5Sn", "space_group": "Immm", "share_of_atoms": 0.77, "formation_energy_eV_per_atom": -0.356, "structure_is_from": "Alexandria"}, {"formula": "YNi", "space_group": "Pnma", "share_of_atoms": 0.204, "formation_energy_eV_per_atom": -0.374, "structure_is_from": "the Materials Project"}, {"formula": "Y5Sn3", "space_group": "P6_3/mcm", "share_of_atoms": 0.026, "formation_energy_eV_per_atom": -0.866, "structure_is_from": "the Materials Project"}], "energy_above_that_mixture_meV_per_atom": -7}, "notes_on_the_results": {"notes": ["The formation energy is relative to hcp Y (ferromagnetic in r²SCAN, unlike the real metal; the moments lower it by about 40 meV per atom), ferromagnetic fcc Ni and grey Sn.", "The relaxed crystal is itself among the listed phases, one built by analogy with a form of Nd₁₂Ni₆Sn.", "DFT often gives a metal weak moments that the real one lacks, so this one's may not be real."]}, "run_times": {"relaxation_and_ground_state": ["r²SCAN single point, 3 runs (19 atoms): from 10 s (5×5×5 k-mesh, light settings) to 17 s (6×6×6 k-mesh) on 4 vCPUs (AMD EPYC), summing to 42 s.", "r²SCAN single point, 9 runs (spin-polarised): from 11 s to 56 s (both of those: 19 atoms, 5×5×5 k-mesh, light settings) on 16 vCPUs (AMD EPYC), summing to 4.1 min.", "r²SCAN relaxation (19 atoms, 5×5×5 k-mesh, spin-polarised, 5 steps): 24 s on 16 vCPUs (AMD EPYC).", "r²SCAN single point with band energies (19 atoms, 6×6×6 k-mesh, bands at 35 k-points, spin-polarised): 24 s on 16 vCPUs (AMD EPYC).", "r²SCAN single point with density of states (19 atoms, 4×4×4 k-mesh, 8×8×8 k-mesh for the density of states, spin-polarised): 16 s on 16 vCPUs (AMD EPYC).", "r²SCAN+SOC single point with density of states (19 atoms, 4×4×4 k-mesh, 8×8×8 k-mesh for the density of states): 10 min on 16 vCPUs (AMD EPYC).", "Together these used 4.2 vCPU-hours."]}}